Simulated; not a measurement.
{"formula": "CsCdAsO4", "space_group": "R-3", "property": "refractive index and optical absorption", "method": {"name": "r²SCAN by independent particles, moved to HSE06's gap, without excitons, local fields, phonons or spin–orbit coupling", "program": "dft", "known_error": "In our tests on 54 crystals with direct gaps over 1.2 eV, it missed the refractive index measured below the gap by 3% on average, while Abbe numbers were about a quarter too high, and absorption near the edge was often only half the measured."}, "notes": ["The remaining notes are on the crystal's structure and ground state.", "The gap in r²SCAN is typically 20 to 30% too narrow, by our tests."], "caution": "The crystal's structure or ground state is in some doubt; see the notes after the results.", "structure": {"cell": {"a": 5.395, "c": 31.361}, "sites": [["Cs", "6c", 0, 0, 0.2104], ["Cd", "6c", 0, 0, 0.3376], ["As", "6c", 0, 0, 0.0593], ["O", "6c", 0, 0, 0.1127], ["O", "18f", 0.0149, 0.3074, 0.9582]], "relaxed_in": "r²SCAN", "starting_structure": "a guess, made by putting other elements into another crystal's structure, and relaxing or resizing it with learned potentials"}, "values": {"refractive_index_at_long_wavelengths": 1.7, "electronic_permittivity": 2.9, "refractive_index_at_589_nm": 1.73, "birefringence_at_long_wavelengths": 0.0, "birefringence_at_589_nm": 0.001, "abbe_number": 41, "onset_of_direct_absorption_at_1_per_μm_eV": 4.93, "onset_above_band_gap_eV": 0.82, "onset_of_direct_absorption_at_10_per_μm_eV": 5.29, "direct_absorption_at_589_nm_per_μm": 0, "efficiency_of_an_ideal_solar_cell_0.5_μm_thick_by_direct_absorption_percent": 0.0}, "ground_state": {"method": "r²SCAN", "program": "dft", "energy_above_hull_meV_per_atom": 0, "magnetic_order": "none"}, "notes_on_the_results": {"notes": ["Every transition is moved up by 1.13 eV, which makes the least direct gap 4.30 eV, as in HSE06. The band gap in HSE06 is 4.11 eV, and without phonons nothing is absorbed between the two.", "The transition across r²SCAN's least direct gap, at Γ, is weak: its Kane energy 2|p|²/m is 0.05 eV, as a mean over polarisations (0.07 across c and 0.00 along c). That is summed over the 2 transitions within about 0.03 eV of the lowest. The first transition at that point whose mean Kane energy is 1 eV or more lies 0.63 eV higher.", "Direct absorption that is under 1 per μm, but can still matter in a thick piece, begins at the least direct gap of 4.30 eV.", "Some polarisation reaches 1 per μm at 4.88 eV, and at 5.13 eV all of them do, a spread of 0.25 eV. By axis, it is first reached at 5.13 eV across c and 4.88 eV along c.", "Up to 11 eV, the mean ε₂, smoothed by 0.1 eV, has peaks of 2.0 at 7.6 eV, 1.9 at 8.2 eV, 2.2 at 9.2 eV and 2.2 at 9.9 eV.", "The onsets share the error of HSE06's gap. In our tests on crystals other than halides to which it gave 4 to 6 eV, HSE06 missed 14 measured band gaps by 0.4 eV on average, nearly always too narrow, and 28 edges of absorption by as much, either way.", "The remaining notes are on the crystal's structure and ground state.", "Learned potentials relaxed some other structures of this formula and put them higher, and DFT didn't calculate them, so one may still be lower."]}, "run_times": {"this_property": ["HSE06 single point with band energies (14 atoms, 25 k-points, bands at 4 k-points): 30 s on 16 vCPUs (Intel Xeon).", "r²SCAN single point with independent-particle optics (14 atoms, 64 k-points, 120 bands, k·p interpolation between the k-points): 51 s on 4 vCPUs (Intel Xeon).", "r²SCAN single point with independent-particle optics (14 atoms, 64 k-points, 1 k-point for the optics, 26 empty bands): 22 s on 4 vCPUs (Intel Xeon).", "Together these used 13 vCPU-minutes."]}}